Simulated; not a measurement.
{"formula": "Tc3Pd", "space_group": "P6_3/mmc", "property": "optical response and colour of a metal", "method": {"name": "r²SCAN", "program": "dft", "known_error": "In our tests on 21 metals, its reflectance near 633 nm missed the measured one by 4 percentage points in the median, but by 19 to 28 in copper, TiN and AuAl₂, and in an earlier test by 38 in VN."}, "notes": ["The spectrum is that of independent particles, without local fields or spin–orbit coupling. The free electrons' damping isn't calculated, but taken as 0.1 eV. The transitions between bands are smeared by 0.1 eV, and their lifetimes, which would smooth peaks and dips, are left out.", "A reflectance is a flat surface's at normal incidence, and the colour is that of its mirror reflection in daylight. They and ε are means over polarisations. The film is free-standing and has that mean ε, and the sunlight is AM1.5G. The sphere is far smaller than the wavelength, and a value for a range is a mean over photon energy.", "The lowest plasmon is taken as the first energy at which ε₁ rises through zero with an ε₂ under 2, or under 5 if that zero is sharp. The strongest peak of energy loss can lie far higher. Over 8 eV ε₁ often grazes zero, so the plasmon can be many eV wide, and another zero could have counted. Its energy hasn't been tested against measurement."], "structure": {"cell": {"a": 5.499, "c": 4.36}, "sites": [["Tc", "6h", 0.8423, 0.6846, 0.25], ["Pd", "2c", "1/3", "2/3", 0.25]], "relaxed_in": "r²SCAN", "starting_structure": "a calculated one from the Materials Project"}, "values": {"unscreened_plasma_energy_of_free_electrons_eV": 5.58, "least_unscreened_plasma_energy_over_polarisations_eV": 5.07, "polarisation_of_plasmon_and_onset": "along c", "lowest_plasmon_eV": 10.16, "interband_onset_eV": null, "reflectance_percent": {"450 nm": 68, "550 nm": 67, "633 nm": 67, "650 nm": 66}, "permittivity_at_633_nm": {"ε1": 8.9, "ε2": 55}, "interband_ε2": {"0.5 eV": 57, "0.75 eV": 51, "1 eV": 65, "1.25 eV": 44, "1.5 eV": 49, "2 eV": 54, "3 eV": 37, "5 eV": 9.5}, "colour_CIELAB": {"L*": 86, "a*": 0, "b*": -1, "C*": 1}, "sunlight_absorbed_by_an_opaque_piece_percent": 33, "daylight_through_a_10_nm_film_percent": 7, "width_of_hyperbolic_range_eV": 0.0, "absorption_of_a_small_sphere_in_water_um2_per_um3": {"400 to 700 nm": 5.6, "700 to 1350 nm": 2.5}, "mean_interband_ε2_from_800_to_2500_nm": 53}, "ground_state": {"method": "r²SCAN", "program": "dft", "energy_above_hull_meV_per_atom": 0, "magnetic_order": "none"}, "notes_on_the_results": {"notes": ["The free electrons' plasma energy is 5.58 eV (5.1 across c and 6.5 along c). The plasmon is given for light polarised along c, where the crystal conducts best. That polarisation's ε₁ first rises through zero at 0.83 eV, but with an ε₂ of 53 that is too damped to count as a plasmon. The lowest zero that is sharp, or has little loss, is the plasmon at 10.16 eV.", "Up to 8 eV, the mean ε₂ of the transitions between bands has local peaks of 65 at 1.0 eV and 54 at 2.0 eV. For light polarised along c, the ε₂ of the transitions between bands is already over 1 at 0.3 eV, the lowest energy that is looked at, so no onset is given. A clear window, in which it stays under 1 just above the plasmon, is looked for only where the plasmon lies under 5 eV.", "The absorption of a small sphere of it in water has no strong, clear peak between 0.5 and 5 eV, but rises to 39 μm² per μm³ by 5 eV. The sphere's plasmon needs ε₁ near −3.5 and a small ε₂.", "From 1.99 eV to 2.21 eV, ε₁ is negative for one polarisation and positive for another, and that is the widest of several such stretches. But to count as hyperbolic it has to be larger in size than ε₂ in both, and no such range is 0.05 eV wide. Within that stretch it comes nearest at 2.08 eV, where ε is 8.9 + 55i across c and −4.7 + 46i along c."]}, "run_times": {"this_property": ["r²SCAN single point with independent-particle optics (8 atoms, 640 k-points, 140 bands, k·p interpolation between the k-points): 2.4 min on 4 vCPUs (Intel Xeon)."]}}